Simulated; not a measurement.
{"formula": "La2Rh3ZnP4", "space_group": "P-4m2", "property": "plasma frequency and Fermi velocity", "method": {"name": "r²SCAN", "program": "The DFT code and BoltzTraP2 26.3.1", "known_error": "In our tests on 28 metals, its plasma frequencies missed the measured ones by 13% in the median and were mostly too high, most of all in the magnets Fe and FeSn, at 1.7 and 2.6 times the measured."}, "notes": ["BoltzTraP2 interpolated the bands from 300 irreducible k-points. The sums over the Fermi surface are at 300 K, without spin–orbit coupling. The plasma frequency is Drude's, unscreened. All electrons are taken to have one mean free path λ, which isn't calculated. Correlations that make electrons heavier are left out."], "values": {"plasma_frequency_eV": 4.05, "rms_fermi_velocity_1e5_m_per_s": 5.88, "resistivity_times_mean_free_path_1e-16_ohm_m2": 18.3, "lowest_plasma_frequency_eV": 2.47, "highest_plasma_frequency_eV": 4.64, "resistivity_times_mean_free_path_along_best_axis_1e-16_ohm_m2": 14.1, "resistivity_times_mean_free_path_along_worst_axis_1e-16_ohm_m2": 44.9}, "structure": {"cell": {"a": 4.222, "c": 9.682}, "sites": [["La", "2g", 0, 0.5, 0.2586], ["Rh", "1a", 0, 0, 0], ["Rh", "2g", 0, 0.5, 0.6081], ["Zn", "1b", 0.5, 0.5, 0], ["P", "1c", 0.5, 0.5, 0.5], ["P", "1d", 0, 0, 0.5], ["P", "2g", 0, 0.5, 0.8603]], "relaxed_in": "r²SCAN", "starting_structure": "a calculated one from the Alexandria database"}, "ground_state": {"method": "r²SCAN", "program": "dft", "energy_above_hull_meV_per_atom": 42, "magnetic_order": "none"}, "notes_on_the_results": {"notes": ["The plasma frequency is 4.64 eV in the ab plane and 2.47 along c, with a root mean square of 4.05. On their own k-mesh, these sums have 0.31 states per eV and atom at the Fermi level.", "The resistivity times λ is 14.1 × 10⁻¹⁶ Ω m² in the ab plane and 44.9 along c, with a harmonic mean of 18.3."]}, "run_times": {"this_property": ["r²SCAN single point with band energies (10 atoms, 256 k-points, bands at 56 k-points): 23 s on 4 vCPUs (AMD EPYC).", "r²SCAN single point with band energies, 4 runs (10 atoms, 256 k-points): from 14 s (bands at 126 k-points) to 26 s (bands at 320 k-points) on 16 vCPUs (AMD EPYC), summing to 82 s.", "BoltzTraP2, band interpolation and Boltzmann transport, 3 runs (10 atoms, 5 bands): from 4 s (56 irreducible k-points) to 5 s (300 irreducible k-points) on 4 vCPUs (AMD EPYC), summing to 14 s.", "Together these used 24 vCPU-minutes."]}}